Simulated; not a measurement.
{"formula": "In(NO3)3·5H2O", "space_group": "C2/c", "property": "effective masses", "method": {"name": "r²SCAN+rVV10 without spin–orbit coupling or phonons, as the bare bands' conductivity masses, averaged over each edge's carriers at 300 K", "program": "The DFT code and BoltzTraP2 26.3.1"}, "notes": ["A carrier's mass is the harmonic mean over directions.", "The distance to the next band is the least at one k-point, among the states within 0.1 eV of the edge.", "A density-of-states mass gives the effective density of states at 300 K, and can lie under the conductivity mass where a band isn't parabolic.", "Values are capped at 50 mₑ. A heavier mass is only rough, and the interpolation's noise can make it far too light.", "Coordinates of k are in the reciprocal axes of the conventional cell.", "The remaining notes are on the crystal's structure and ground state.", "In a crystal of molecules, the gap in r²SCAN+rVV10 was typically 35 to 45% narrower than by G₀W₀ in our tests."], "structure": {"cell": {"a": 10.147, "b": 9.038, "c": 11.315, "beta": 90.51}, "sites": [["In", "4e", 0, 0.1835, 0.25], ["N", "4e", 0, 0.8822, 0.25], ["N", "8f", 0.2132, 0.4881, 1.0053], ["H", "8f", 0.0419, 0.2941, 0.4815], ["H", "8f", 0.0484, 0.4886, 0.3066], ["H", "8f", 0.0749, 0.171, 0.012], ["H", "8f", 0.2553, 0.1811, 0.1972], ["H", "8f", 0.2437, 0.3315, 0.6636], ["O", "4e", 0, 0.4279, 0.25], ["O", "4e", 0, 0.7474, 0.25], ["O", "8f", 0.0156, 0.2267, 0.0636], ["O", "8f", 0.0632, 0.0432, 0.6739], ["O", "8f", 0.1614, 0.3959, 0.5466], ["O", "8f", 0.1678, 0.4331, 0.9122], ["O", "8f", 0.193, 0.0688, 0.9405], ["O", "8f", 0.2094, 0.2143, 0.2682]], "relaxed_in": "r²SCAN+rVV10", "starting_structure": "a calculated one from the Materials Project"}, "values": {"electron_mass_mₑ": 17, "electron_masses_by_direction_mₑ": {"at 16° from the normal to the bc plane": 9.3, "along b": 21, "at 16° from c": 47}, "electron_density_of_states_mass_mₑ": 16, "effective_density_of_conduction_states_at_300_K_per_cm3": 1.7e+21, "conduction_bottom_at": "Γ", "distance_to_the_next_conduction_band_eV": 0.0, "hole_mass_mₑ": 27, "hole_masses_by_direction_mₑ": {"at 21° from [101]": 17, "along b": 27, "at 14° from [10−1]": "over 50"}, "hole_density_of_states_mass_mₑ": 19, "effective_density_of_valence_states_at_300_K_per_cm3": 2.1e+21, "valence_top_at": "near k = (0.3, 0, 0.44)", "distance_to_the_next_valence_band_eV": 0.0}, "ground_state": {"method": "r²SCAN+rVV10", "program": "dft", "energy_above_hull_meV_per_atom": 0, "magnetic_order": "none"}, "notes_on_the_results": {"notes": ["Holes, whose edge lies at a point near k = (0.3, 0, 0.44): 17.2 mₑ at 21° from [101], 27.3 along b and 59 at 14° from [10−1], with a harmonic mean of 26.8. Their density-of-states mass, with all bands and valleys, is 19.4 mₑ. At the edge's own wavevector, the next band lies 0.05 eV lower. Among the states within 0.1 eV of the edge, that vertical distance falls to zero."], "on_the_method": {"known_error": "We have no test on crystals of molecules or on bands as narrow as its electrons' and holes', whose masses depend strongly on the functional, and whose real carriers often hop as small polarons."}}, "run_times": {"this_property": ["r²SCAN+rVV10 single point with band energies, 6 runs (56 atoms, 18 k-points): from 9 s (bands at 1 k-point) to 1.7 min (bands at 320 k-points) on 16 vCPUs, summing to 4.7 min.", "BoltzTraP2, band interpolation and Boltzmann transport (56 atoms, 12 bands, 320 irreducible k-points): 6 s on 4 vCPUs (AMD EPYC).", "Together these used 75 vCPU-minutes."]}}